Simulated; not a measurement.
{"formula": "GaAlAs2", "space_group": "I-42d", "property": "point defect", "of": {"defect": "Si on Ga's site"}, "method": {"name": "HSE06 supercell at one k-point, with the atoms held where r²SCAN left them after a search in PBEsol, and corrected for its size", "program": "VASP 6.6.1, with our DFT code for the band gap and the permittivities, and pydefect 0.10.1 for the correction"}, "notes": ["Charges from +1 to −1 were calculated, in a supercell of 48 atoms whose images lie 10.6 Å apart. There, at one mean-value k-point, away from Γ, VASP relaxed eleven defect structures with PBEsol, and then, with r²SCAN, the best at each charge that the defect held. A relaxation stops, often at its first step in the second functional, once it is predicted to gain under 4 meV more in the first or 8 meV in the second, and that gain is counted. One that runs out of steps may have up to 50 meV left. The size correction (after Kumagai and Oba) uses a static permittivity of 11.7.", "Only the nearest neighbours are listed, so longer bonds may be left out.", "The remaining notes are on the crystal's structure and ground state.", "The gap in r²SCAN is typically 20 to 30% too narrow, by our tests."], "caution": "Some of these results are doubtful; see the notes after them.", "structure": {"cell": {"a": 5.672, "c": 11.349}, "sites": [["Ga", "4a", 0, 0, 0], ["Al", "4b", 0, 0, 0.5], ["As", "8d", 0.2501, 0.25, 0.125]], "relaxed_in": "r²SCAN", "starting_structure": "a calculated one from the Alexandria database"}, "values": {"host_band_gap_eV": 2.08, "stable_charges": [1, 0], "transition_levels": [{"charges": "+1/0", "above_valence_band_eV": null, "below_conduction_band_eV": null}]}, "ground_state": {"method": "r²SCAN", "program": "our DFT code", "energy_above_hull_meV_per_atom": 4, "magnetic_order": "none"}, "notes_on_the_results": {"notes": ["VASP then ran HSE06 on three of the defect's structures and on the perfect cell, with the atoms held. Those are the states that were stable in r²SCAN or might become so, and the hybrid hasn't tested any other charge. The valence-band top is the perfect cell's highest level, moved by r²SCAN's step from its k-point to the true top, and the gap of 2.1 eV is HSE06's by our DFT code.", "A carrier is widely spread in the hybrid. In so small a cell its exchange with itself and the size correction then make its level too deep, so that isn't settled.", "As the Fermi level rises through the gap, the defect's charge goes from +1 to 0. (+1/0) isn't settled, and came out 1.93 eV above the valence-band top and 0.15 eV below the conduction-band bottom. No negative state was found to be stable in the gap (though −1 misses by under 0.01 eV).", "Counting from the valence-band top, the study from r²SCAN's energies, in the same gap, has (+1/−1) at 1.92 eV.", "At a charge of +1, it has 4 As at 2.39 Å, where Ga had 4 As at 2.46 Å. At a charge of 0, with one unpaired electron, it has 4 As at 2.40 Å, where Ga had 4 As at 2.46 Å.", "At a charge of 0 a carrier has a wide orbital, which in so small a cell gains up to 0.12 eV too much by exchange with itself, so it may be bound that much less.", "Another form of this crystal is 1 meV per atom lower, so this one may be unstable to a distortion that this supercell can't hold."], "on_the_method": {"known_error": "Twenty donors' levels were 0.13 eV from measured ones on average, but the eight deeper than 0.1 eV were 0.3 off and the worst 1.2."}}, "run_times": {"this_property": ["Our DFT code, r²SCAN single point (8 atoms, 75 k-points): 6 s on 4 vCPUs (AMD EPYC).", "Our DFT code, HSE06 single point with band energies (8 atoms, 75 k-points, bands at 3 k-points): 44 s on 16 vCPUs (AMD EPYC).", "Our DFT code, r²SCAN single point with band energies (8 atoms, 5×5×5 k-mesh, bands at 4 k-points): 7 s on 4 vCPUs (AMD EPYC).", "Our DFT code, r²SCAN DFPT Γ-point phonons, permittivity and Born charges with their ground state (8 atoms, 75 k-points, 7×7×7 k-mesh for the density and further k-points of its own for the field's response): 45 s on 16 vCPUs (AMD EPYC).", "pydefect, finite-size charge corrections, 12 runs: 2 to 3 s each on 4 vCPUs (AMD EPYC), summing to 28 s.", "Its runs, timed or not, include those on the perfect crystal, and the semilocal search for the defect's structures."]}}